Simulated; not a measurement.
{"formula": "Nd2V2O4(SeO3)4·H2O", "space_group": "C2/c", "property": "Bader charges", "method": {"name": "r²SCAN, with Bader's analysis of the density", "program": "our DFT code", "known_error": "In our tests on ten compounds of lanthanides with 4f in the core, our DFT code's charge on the lanthanide was 0.03 to 0.08 e higher than VASP's, and no other element's differed by more."}, "notes": ["Sites are numbered by element in the order of the structure's list, and are given only where an element's atoms differ by 0.05 e or more.", "A Bader charge is not an oxidation state: in a salt it's usually smaller, and in an alloy it also counts how the atoms share the space.", "Our own script averages the atoms' charges, and gives any maximum of the density on a bond between two like atoms of a non-metal or metalloid to those atoms.", "The remaining notes are on the crystal's structure and ground state.", "Nd is calculated as trivalent, with its 4f electrons held in the core, so their moment and levels are left out. Its PAW file is pslibrary's, regenerated with an added f projector that was set by agreement with VASP.", "The gap in r²SCAN is usually too narrow, but the 4f levels that are left out, above all Pr's and Tb's, can really lie inside a wide gap, and make the real one narrower still."], "values": {"mean_charges_e": {"Nd": 2.34, "V": 2.28, "H": 0.62, "Se": 2.12, "O": -1.12}, "charges_of_unlike_sites_e": {"O1": -1.23, "O2": -1.0, "O3": -0.77, "O4": -1.11, "O5": -1.16, "O6": -1.19, "O7": -1.21, "O8": -1.21, "O9": -1.22}, "mean_basin_volumes_Å3": {"Nd": 15.7, "V": 6.9, "H": 2.5, "Se": 15.2, "O": 14.6}}, "structure": {"cell": {"a": 24.962, "b": 6.961, "c": 8.295, "beta": 91.79}, "sites": [["Nd", "8f", 0.2191, 0.0733, 0.2973], ["V", "8f", 0.0502, 0.2792, 0.1948], ["H", "8f", 0.018, 0.1573, 0.8288], ["Se", "8f", 0.1031, 0.0867, 0.5216], ["Se", "8f", 0.1751, 0.4322, 0.9453], ["O", "4e", 0, 0.9248, 0.25], ["O", "8f", 0.0168, 0.2876, 0.3884], ["O", "8f", 0.0753, 0.4862, 0.1734], ["O", "8f", 0.0767, 0.1429, 0.0113], ["O", "8f", 0.1082, 0.1318, 0.3169], ["O", "8f", 0.1685, 0.0349, 0.548], ["O", "8f", 0.1975, 0.3494, 0.1264], ["O", "8f", 0.1974, 0.2711, 0.8083], ["O", "8f", 0.2267, 0.4023, 0.4285]], "relaxed_in": "r²SCAN", "starting_structure": "a measured one from the Crystallography Open Database"}, "ground_state": {"method": "r²SCAN", "program": "our DFT code", "energy_above_hull_meV_per_atom": 0, "magnetic_order_without_4f_moments": "none"}, "run_times": {"this_property": ["Our DFT code, r²SCAN single point with Bader charges (54 atoms, 72 k-points): 58 s on 16 vCPUs (AMD EPYC)."]}}